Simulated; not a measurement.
{"formula": "CaCoAgP", "space_group": "P4/nmm", "property": "magnetic ground state among collinear orders", "method": {"name": "r²SCAN", "program": "dft", "known_error": "On metals of V to Ni other than oxides and halides in our tests, it told rightly whether a magnet has a net moment or is an antiferromagnet in 82 of 96, made strong magnets' net moments 14% too large on average, and gave moments to 13 of 22 that have no magnetic order. Its competing phases and elements may have used any of our builds. Put on one zero, their energies agreed within 0.13 meV per atom in nine of ten, but about one magnetic run in fifty ended in another state."}, "notes": ["The moments are spins alone, and a site's is that within a sphere whose radius is about 0.4 of its atom's shortest bond.", "r²SCAN puts the magnetic metals Cr, Fe and Co too low in energy beside many of their compounds, so one that has been made can seem unstable, most of all where that element is among its competing phases.", "Plain r²SCAN's moments in the antiferromagnetic metals that we tested were about right where the measured ones are large, but 1 to 2 μB too high where those are about 2 μB or less. Plain r²SCAN also gives moments, small or large, to many metals that have no magnetic order."], "caution": "Some of these results are doubtful; see the notes after them.", "structure": {"origin_choice": 2, "cell": {"a": 3.784, "c": 10.29}, "sites": [["Ca", "2c", 0.25, 0.25, 0.2412], ["Co", "2a", 0.75, 0.25, 0], ["Ag", "2b", 0.75, 0.25, 0.5], ["P", "2c", 0.25, 0.25, 0.8884]], "relaxed_in": "r²SCAN", "starting_structure": "a calculated one from the Alexandria database"}, "values": {"magnetic_order": "antiferromagnetic", "kind_of_order_is_decided_in_this_method": false, "net_moment_μB_per_formula_unit": 0.0, "site_moments_μB": {"Co": [0.6, -0.6]}, "list_of_orders": [{"order": "the ground state's order (spins opposed in none of the Co–Co pairs at 2.67 Å and half at 10.32 Å)", "energy_meV_per_magnetic_atom": -0.8}, {"order": "spins opposed in none of the Co–Co pairs at 2.67 Å and all at 10.32 Å", "energy_meV_per_magnetic_atom": -0.8}, {"order": "parallel spins", "energy_meV_per_magnetic_atom": 0}, {"order": "spins opposed in half of the Co–Co pairs at 2.67 Å and none at 10.32 Å", "energy_meV_per_magnetic_atom": 17.9}]}, "ground_state": {"method": "r²SCAN", "program": "dft", "energy_above_hull_meV_per_atom": 79}, "notes_on_the_results": {"notes": ["By their coarse meshes of k-points, the list's energies can be several meV off.", "The magnetic order is undecided, since the lowest states are too close to rank with confidence. One of them has a net moment of 0.6 μB per formula unit, and the values are for another. Spins are parallel out to 9.65 Å, and opposed in half of the Co–Co pairs at 10.29 Å and in half at 10.63 Å. The spins form (001) layers 10.3 Å apart, two up and two down.", "This is the lowest state found from 13 collinear starts. The list's distances and energies, per Co, are from rougher runs with fewer k-points, on the structure relaxed from parallel spins. With the two compared states relaxed and with the full k-points, this state lies 1.2 meV per Co below parallel spins. The list leaves out further states, from +18.1 up."]}}